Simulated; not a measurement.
{"formula": "Y2Co", "space_group": "C2/m", "property": "magnetic ground state among collinear orders", "method": {"name": "r²SCAN", "program": "dft", "known_error": "On metals of V to Ni other than oxides and halides in our tests, it told rightly whether a magnet has a net moment or is an antiferromagnet in 82 of 96, made strong magnets' net moments 14% too large on average, and gave moments to 13 of 22 that have no magnetic order. Its competing phases and elements may have used any of our builds. Put on one zero, their energies agreed within 0.13 meV per atom in nine of ten, but about one magnetic run in fifty ended in another state."}, "notes": ["The moments are spins alone, and a site's is that within a sphere whose radius is about 0.4 of its atom's shortest bond.", "A label such as Y1 counts that element's sites, in the structure's order.", "r²SCAN puts the magnetic metals Cr, Fe and Co too low in energy beside many of their compounds, so one that has been made can seem unstable, most of all where that element is among its competing phases.", "Plain r²SCAN's moments in the antiferromagnetic metals that we tested were about right where the measured ones are large, but 1 to 2 μB too high where those are about 2 μB or less. Plain r²SCAN also gives moments, small or large, to many metals that have no magnetic order."], "caution": "Some of these results are doubtful; see the notes after them.", "structure": {"cell": {"a": 12.48, "b": 3.602, "c": 8.14, "beta": 124.93}, "sites": [["Y", "4i", 0.0846, 0, 0.3954], ["Y", "4i", 0.3326, 0, 0.9234], ["Co", "4i", 0.3782, 0, 0.3067]], "relaxed_in": "r²SCAN", "starting_structure": "a calculated one from the Alexandria database"}, "values": {"magnetic_order": "antiferromagnetic", "kind_of_order_is_decided_in_this_method": true, "net_moment_μB_per_formula_unit": 0.0, "site_moments_μB": {"Y1": [0.18, -0.18], "Y2": [0.05, -0.05], "Co": [1.31, -1.31]}, "list_of_orders": [{"order": "the ground state's order (spins opposed in none of the Co–Co pairs at 2.90 Å, all at 4.50 Å and none at 5.96 Å)", "energy_meV_per_magnetic_atom": -24}, {"order": "parallel spins on Co", "energy_meV_per_magnetic_atom": 0}, {"order": "spins opposed in all of the Co–Co pairs at 2.90 Å, all at 4.50 Å and all at 5.96 Å", "energy_meV_per_magnetic_atom": 2.8}, {"order": "spins opposed in none of the Co–Co pairs at 2.90 Å, all at 4.50 Å and all at 5.96 Å", "energy_meV_per_magnetic_atom": 9.6}]}, "ground_state": {"method": "r²SCAN", "program": "dft", "energy_above_hull_meV_per_atom": 26}, "notes_on_the_results": {"notes": ["By their coarse meshes of k-points, the list's energies can be several meV off.", "Learned potentials relaxed some other structures of this formula and put them higher, and DFT didn't calculate them, so one may still be lower.", "Spins are parallel out to 3.60 Å, and opposed in all of the Co–Co pairs at 4.49 Å and in none at 4.60 Å. The spins form (001) layers 2.6 to 4.1 Å apart, two up and two down.", "This is the lowest state found from 13 collinear starts. The list's distances and energies, per Co, are from rougher runs with fewer k-points, on the structure relaxed from parallel spins. With the two compared states relaxed and with the full k-points, this state lies 34 meV per Co below the state whose large Co spins are parallel. The list leaves out further states, from +13.3 up."]}}